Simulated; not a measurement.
{"formula": "LaNiGa2Al4", "space_group": "P4/mmm", "property": "relaxed structure and formation energy", "method": {"name": "r²SCAN", "program": "dft", "known_error": "On alloys and other crystals with few anions or none in our tests, it missed measured formation enthalpies by 0.05 eV per atom and volumes by 1.5% on average. Its competing phases and elements may have used one too. Put on one zero, their energies agreed within 0.13 meV per atom in nine of ten, but about one magnetic run in fifty ended in another state."}, "notes": ["A learned potential took the relaxation's first steps, and DFT finished it. No distortion of lower symmetry was looked for, except any that an order of spins or orbitals brings, so the crystal may be unstable against one.", "The hull is built from a list of measured and predicted phases of these elements, in the same method. Most of those were relaxed by a learned potential and then loosely by DFT, which in a few left the potential's cell as it was.", "In our tests the cohesive energies of 22 transition metals missed by 0.4 eV per atom on average, and a compound carries its elements' errors in proportion.", "The states at the Fermi level are averaged over about 0.1 eV.", "Our list of phases has no other structure of this formula, so none was compared."], "values": {"formation_energy_eV_per_atom": -0.595, "energy_above_hull_meV_per_atom": 0, "cohesive_energy_eV_per_atom": 4.17, "band_gap_eV": 0.0, "states_at_fermi_level_per_eV_per_atom": 0.18, "unenhanced_sommerfeld_coefficient_mJ_per_K2_per_mol_of_atoms": 0.42, "density_g_per_cm3": 5.14, "volume_Å3_per_atom": 17.96, "magnetic_order": "none", "dimensions_of_bonding": 3, "is_polar": false, "nearest_neighbours_Å": {"Ga–Ga": 2.44, "Ni–Al": 2.48, "La–Ga": 3.21}, "neighbours": {"La": "8 Ga at 3.21 Å and 8 Al at 3.47 Å", "Ni": "8 Al at 2.48 Å [cube]", "Ga": "1 Ga at 2.44 Å, 4 Al at 2.60 Å and 4 La at 3.21 Å", "Al": "2 Ni at 2.48 Å, 2 Ga at 2.60 Å, 5 Al (1 at 2.63 and 4 at 2.97 Å) and 2 La at 3.47 Å"}, "lowest_mixture_of_other_formulas": [{"formula": "LaGa2Al2", "space_group": "I4/mmm", "share_of_atoms": 0.625, "formation_energy_eV_per_atom": -0.551, "structure_is_from": "the Materials Project"}, {"formula": "Ni2Al3", "space_group": "P-3m1", "share_of_atoms": 0.208, "formation_energy_eV_per_atom": -0.64, "structure_is_from": "the Materials Project"}, {"formula": "NiAl3", "space_group": "Pnma", "share_of_atoms": 0.167, "formation_energy_eV_per_atom": -0.412, "structure_is_from": "the Materials Project"}], "energy_above_that_mixture_meV_per_atom": -49}, "structure": {"cell": {"a": 4.201, "c": 8.144}, "sites": [["La", "1a", 0, 0, 0], ["Ni", "1b", 0, 0, 0.5], ["Ga", "2h", 0.5, 0.5, 0.1498], ["Al", "4i", 0, 0.5, 0.3388]], "relaxed_in": "r²SCAN", "before_relaxation": {"source": "a guess, made by putting other elements into another crystal's structure, and relaxing or resizing it with learned potentials", "space_group": "P4/mmm", "cell": {"a": 4.176, "c": 8.186}, "sites": [["La", "1a", 0, 0, 0], ["Ni", "1b", 0, 0, 0.5], ["Ga", "2h", 0.5, 0.5, 0.1497], ["Al", "4i", 0, 0.5, 0.3391]]}}, "notes_on_the_results": {"notes": ["The formation energy is relative to double hcp La, ferromagnetic fcc Ni, α-Ga and fcc Al.", "The relaxed crystal is itself among the listed phases, one built by analogy with a form of LaPdGa₂Al₄.", "No moments survive from a start with parallel spins."]}, "run_times": {"relaxation_and_ground_state": ["The learned potential PET-OMat, first guess at the structure, which DFT may not use (8 atoms): 12 s on 4 vCPUs (AMD EPYC).", "r²SCAN single point, 4 runs (8 atoms): from 6 s (216 k-points, light settings) to 16 s (216 k-points, spin-polarised, light settings) on 4 vCPUs (AMD EPYC), summing to 45 s.", "r²SCAN relaxation (8 atoms, 294 k-points, 5 steps): 15 s on 4 vCPUs (AMD EPYC).", "r²SCAN relaxation (8 atoms, 576 k-points, 4 steps): 14 s on 16 vCPUs (AMD EPYC).", "r²SCAN single point with band energies (8 atoms, 294 k-points, bands at 160 k-points): 14 s on 4 vCPUs (AMD EPYC).", "Together these used 9.5 vCPU-minutes."]}}